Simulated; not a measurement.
{"formula": "Tl3PbPu2Te6", "space_group": "C2/m", "property": "magnetic ground state among collinear orders", "method": {"name": "r²SCAN+rVV10", "program": "dft", "known_error": "On compounds of Ce, Yb and the actinides in our tests, it told rightly whether a magnet has a net moment or is an antiferromagnet in 29 of 41, and gave moments to 30 of 43 that have no magnetic order."}, "notes": ["The moments are spins alone, and a site's is that within a sphere whose radius is about 0.4 of its atom's shortest bond.", "A label such as Te1 counts that element's sites, in the structure's order.", "The values with spin–orbit coupling rest on a further run, with no atom moved and the spins started along c. All the others leave it out. A small change in an actinide's spin doesn't show that the coupling matters little.", "A partly filled 5f shell has several states in r²SCAN, and a calculation can end in one that is up to 0.1 eV per atom above the lowest, with another gap and another ranking of the magnetic orders. In our tests, r²SCAN's volumes for metals with moments on plutonium ran from 6% too small to 10% too large.", "The moments on plutonium are the spins alone, without the orbital moment, which opposes the spin and is usually as large or larger. The real moments on plutonium, and their order, may be quite different, and in many such metals they vanish. With five 5f electrons plutonium's real moment is about 1 μB at most, and with six it is zero, so a larger spin here doesn't mean a larger real moment.", "DFT can miss strong correlation in the 5f bands of plutonium, so the real states at the Fermi level may be quite different.", "r²SCAN+rVV10 can give a metal moments that are too large, or that the real one lacks, and can choose the wrong order."], "caution": "Some of these results are doubtful; see the notes after them.", "values": {"magnetic_order": "antiferromagnetic", "kind_of_order_is_decided_in_this_method": true, "net_moment_μB_per_formula_unit": 0.0, "site_moments_μB": {"Pu": [4.8, -4.8], "Te1": [0.12, -0.12], "Te2": [0.09, -0.09]}, "with_spin_orbit": {"sizes_of_spin_moments_μB": {"Pu": 4.57}}, "without_it_on_the_same_k_points": {"sizes_of_spin_moments_μB": {"Pu": 4.79}}, "list_of_orders": [{"order": "the ground state's order (spins opposed in none of the Pu–Pu pairs at 4.51 Å, none at 4.55 Å and all at 8.32 Å)", "energy_meV_per_magnetic_atom": -17.7}, {"order": "spins opposed in none of the Pu–Pu pairs at 4.51 Å, half at 4.55 Å and all at 8.32 Å", "energy_meV_per_magnetic_atom": -15.3}, {"order": "spins opposed in none of the Pu–Pu pairs at 4.51 Å, half at 4.55 Å and none at 8.32 Å", "energy_meV_per_magnetic_atom": -15.0}, {"order": "spins opposed in none of the Pu–Pu pairs at 4.51 Å, all at 4.55 Å and all at 8.32 Å", "energy_meV_per_magnetic_atom": -3.0}, {"order": "parallel spins", "energy_meV_per_magnetic_atom": 0}, {"order": "spins opposed in all of the Pu–Pu pairs at 4.51 Å, half at 4.55 Å and none at 8.32 Å", "energy_meV_per_magnetic_atom": 5.1}]}, "structure": {"cell": {"a": 7.916, "b": 13.467, "c": 8.331, "beta": 107.81}, "sites": [["Tl", "2a", 0, 0, 0], ["Tl", "4g", 0, 0.3386, 0], ["Pb", "2d", 0, 0.5, 0.5], ["Pu", "4h", 0, 0.1677, 0.5], ["Te", "4i", 0.225, 0, 0.7178], ["Te", "8j", 0.2493, 0.3256, 0.7234]], "relaxed_in": "r²SCAN+rVV10", "starting_structure": "a calculated one from the Alexandria database"}, "ground_state": {"method": "r²SCAN+rVV10", "program": "dft", "energy_above_hull_meV_per_atom": 11}, "notes_on_the_results": {"notes": ["By their coarse meshes of k-points, the list's energies can be several meV off.", "Spins are parallel out to 7.92 Å, and opposed in all of the Pu–Pu pairs at 8.33 Å and in all at 8.36 Å. The spins form alternating (001) layers, 7.9 Å apart.", "This is the lowest state found from 12 collinear starts. The list's distances and energies, per Pu, are from rougher runs with fewer k-points, on the structure relaxed from parallel spins. With the two compared states relaxed and with the full k-points, this state lies 19.6 meV per Pu below parallel spins. The list leaves out further states, from +4.7 up.", "Spin–orbit coupling takes the ground state's density of states at the Fermi level from 0.35 to 0.43 per eV per atom."]}}